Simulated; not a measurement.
{"formula": "Ca2Pt3CuGe4", "space_group": "P-4m2", "property": "electric field gradients and quadrupole couplings", "method": {"name": "r²SCAN", "program": "dft", "known_error": "These runs use's own PAW data, which differ from the ground state's."}, "notes": ["The gradients are for atoms at rest. Vzz is the tensor's principal value of largest size. A coupling is the size of eQVzz/h, for the isotope's tabulated quadrupole moment Q (Stone, IAEA, INDC(NDS)-0833, 2021). A site's number counts its element's sites in the structure's order.", "Spin–orbit coupling is left out, which can move the gradients at and beside Pt. In our tests it moved some heavy elements' by next to nothing, and Bi's in Bi₂Se₃ by over half."], "caution": "Some of these results are doubtful; see the notes after them.", "structure": {"cell": {"a": 4.276, "c": 10.123}, "sites": [["Ca", "2g", 0, 0.5, 0.2479], ["Pt", "1a", 0, 0, 0], ["Pt", "2g", 0, 0.5, 0.6283], ["Cu", "1b", 0.5, 0.5, 0], ["Ge", "1c", 0.5, 0.5, 0.5], ["Ge", "1d", 0, 0, 0.5], ["Ge", "2g", 0, 0.5, 0.8722]], "relaxed_in": "r²SCAN", "starting_structure": "a calculated one from the Alexandria database"}, "values": {"sites": {"Ca": {"Vzz_1e21_V_per_m2": 1.0, "asymmetry": 0.44, "isotope": "43Ca", "quadrupole_coupling_size_MHz": 0.985, "highest_NQR_line_MHz": 0.207}, "Pt1": {"Vzz_1e21_V_per_m2": 5.65, "asymmetry": 0.0, "Vzz_axis": "along c"}, "Pt2": {"Vzz_1e21_V_per_m2": -4.11, "asymmetry": 0.6, "Vzz_axis": "along c (towards a neighbouring Ge)"}, "Cu": {"Vzz_1e21_V_per_m2": 1.33, "asymmetry": 0.0, "isotope": "63Cu", "quadrupole_coupling_size_MHz": 7.05, "highest_NQR_line_MHz": 3.52}, "Ge1": {"Vzz_1e21_V_per_m2": -6.51, "asymmetry": 0.0, "isotope": "73Ge", "quadrupole_coupling_size_MHz": 30.8, "highest_NQR_line_MHz": 5.14}, "Ge2": {"Vzz_1e21_V_per_m2": -6.66, "asymmetry": 0.0, "isotope": "73Ge", "quadrupole_coupling_size_MHz": 31.6, "highest_NQR_line_MHz": 5.26}, "Ge3": {"Vzz_1e21_V_per_m2": 1.14, "asymmetry": 0.49, "isotope": "73Ge", "quadrupole_coupling_size_MHz": 5.4, "highest_NQR_line_MHz": 0.883}}}, "ground_state": {"method": "r²SCAN", "program": "dft", "energy_above_hull_meV_per_atom": 12, "magnetic_order": "none"}, "notes_on_the_results": {"notes": ["At Pt1, a coarser mesh of k-points changes the gradient by 9%.", "By Löwdin's projections in the DFT code, Pt1's d orbitals hold 9.03 electrons, and dxy + dx²−y² − (dxz + dyz)/2 − dz² is −0.03, with z along the axis of Vzz; Pt2's d orbitals hold 8.98 electrons, and dxy + dx²−y² − (dxz + dyz)/2 − dz² is −0.06, with z along the axis of Vzz. These counts move charge from anions to cations, so they compare only between sites with like neighbours, and to about 0.03 electron. A positive imbalance makes Vzz more positive, but uneven p orbitals, which aren't counted, often outweigh it.", "The gradient at Pt1 and Pt2 is what is left of large parts that cancel.", "At Ca, Cu, Ge1, Ge2 and Ge3, a coarser mesh of k-points may change the gradient by up to a quarter, or by 0.04 × 10²¹ V/m² where it is small.", "We haven't compared a gradient at Pt1 and Pt2 with measurement, so the known error doesn't cover it."]}, "run_times": {"this_property": ["r²SCAN single point with electric field gradients (10 atoms, 2,250 k-points): 3.0 min on 4 vCPUs (Intel Xeon).", "r²SCAN single point with electric field gradients on a coarser k-mesh as a check (10 atoms, 968 k-points): 67 s on 4 vCPUs (Intel Xeon).", "r²SCAN single point (10 atoms, 486 k-points): 48 s on 4 vCPUs (AMD EPYC).", "Together these used 20 vCPU-minutes."]}}